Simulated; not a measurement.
{"formula": "EuAlTeO6", "space_group": "P312", "property": "relaxed structure and formation energy", "method": {"name": "r²SCAN", "program": "dft", "known_error": "On oxides and halides in our tests, it missed measured formation enthalpies by 0.07 eV per atom and volumes by 1% on average. Its competing phases and elements may have used any of our builds. Put on one zero, their energies agreed within 0.13 meV per atom in nine of ten, but about one magnetic run in fifty ended in another state."}, "notes": ["A learned potential took the relaxation's first steps, and DFT finished it. No distortion of lower symmetry was looked for, except any that an order of spins or orbitals brings, so the crystal may be unstable against one.", "The values with spin–orbit coupling rest on a further run, with no atom moved and the spins started along c. All the others leave it out.", "The hull is built from a list of measured and predicted phases of these elements, in the same method. Most of those were relaxed by a learned potential and then loosely by DFT, which in a few left the potential's cell as it was.", "Our list of phases has no other structure of this formula, so none was compared.", "r²SCAN puts Eu's filled 4f levels too high, which narrows the gap of a compound of divalent Eu or closes it, and its volume can be 5% too small. It also binds trivalent Eu too weakly, by about 0.6 eV for each Eu atom beyond its usual error, in our test against measurement.", "Beside the open 4f shell of trivalent Ce, Eu or Yb, the gap in r²SCAN usually opens at the 4f levels, and was 4 to 8 times too narrow in our tests on five oxides.", "r²SCAN can choose the wrong magnetic order, or give one to a crystal that really has none."], "caution": "Some of these results are doubtful; see the notes after them.", "values": {"formation_energy_eV_per_atom": -2.388, "energy_above_hull_meV_per_atom": 0, "cohesive_energy_eV_per_atom": 5.18, "band_gap_eV": 0.56, "gap_is_direct": false, "least_direct_gap_eV": 0.65, "density_g_per_cm3": 6.06, "volume_Å3_per_atom": 12.26, "magnetic_order": "ferromagnetic", "kind_of_order_is_decided_in_this_method": false, "net_moment_μB_per_formula_unit": 6.0, "formation_energy_with_spin_orbit_eV_per_atom": -2.388, "band_gap_with_spin_orbit_eV": 0.56, "dimensions_of_bonding": 3, "is_polar": false, "nearest_neighbours_Å": {"Al–O": 1.91, "Te–O": 1.92, "Eu–O": 2.36}, "neighbours": {"Eu": "6 O at 2.36 Å [EuO₆ octahedron, angles 86 to 94°]", "Al": "6 O at 1.91 Å [AlO₆ octahedron, angles 82 to 95°]", "Te": "6 O at 1.92 Å [TeO₆ octahedron, angles 81 to 95°]", "O": "1 Al at 1.91 Å, 1 Te at 1.92 Å (Al–O–Te 99°) and 1 Eu at 2.36 Å"}, "shortest_distances_of_other_pairs_Å": {"Eu–Al": 3.84}, "lowest_mixture_of_other_formulas": [{"formula": "Al2TeO6", "space_group": "P4_2/mnm", "share_of_atoms": 0.5, "formation_energy_eV_per_atom": -2.38, "structure_is_by_analogy": true}, {"formula": "Eu2TeO6", "space_group": "P2_12_12_1", "share_of_atoms": 0.5, "formation_energy_eV_per_atom": -2.384, "structure_is_by_analogy": true}], "energy_above_that_mixture_meV_per_atom": -6}, "structure": {"cell": {"a": 5.038, "c": 5.022}, "sites": [["Eu", "1a", 0, 0, 0], ["Al", "1d", "1/3", "2/3", 0.5], ["Te", "1f", "2/3", "1/3", 0.5], ["O", "6l", 0.002, 0.3706, 0.7113]], "relaxed_in": "r²SCAN", "before_relaxation": {"source": "a calculated one from the Alexandria database", "space_group": "P312", "cell": {"a": 5.104, "c": 5.109}, "sites": [["Eu", "1a", 0, 0, 0], ["Al", "1d", "1/3", "2/3", 0.5], ["Te", "1f", "2/3", "1/3", 0.5], ["O", "6l", 0.0032, 0.3723, 0.7101]]}}, "notes_on_the_results": {"notes": ["Through its 6 O, Eu shares corners with 6 Al and 6 Te. Through its 6 O, Al shares edges with 3 Te, and corners with 6 Eu. Through its 6 O, Te shares edges with 3 Al, and corners with 6 Eu.", "The formation energy is relative to distorted bcc Eu (antiferromagnetic in r²SCAN), fcc Al, trigonal Te and O₂ molecules.", "The relaxed crystal is itself among the listed phases, one from Alexandria.", "Its Eu has a moment of about 6 μB, which marks it as trivalent, or nearly so. The real trivalent ion has no moment in its ground state, since its orbital moment, which is left out here, cancels its spin. r²SCAN also puts its one empty majority-spin 4f level at or just above the Fermi level, which closes any real gap or makes it far too narrow.", "The magnetic order is undecided, since the lowest states are too close to rank with confidence.", "A distortion to a lower symmetry strains the crystal by up to 0.7% and shifts atoms by up to 0.01 Å, which is averaged out in the structure that is given.", "The band gap is indirect, from a point near k = (0.4, 0.2, 0.43) to a point near k = (0.56, −0.12, 0.13). Both edges of the gap belong to the majority spin. The least direct gap within one spin lies at M. Here k is in the reciprocal axes of the conventional cell."]}, "run_times": {"relaxation_and_ground_state": ["The learned potential PET-OMat, first guess at the structure, which DFT may not use (9 atoms): 8 s on 4 vCPUs (Intel Xeon).", "r²SCAN single point, 6 runs (spin-polarised): from 16 s (9 atoms, 96 k-points) to 33 s (9 atoms, 6×6×6 k-mesh, light settings) on 4 vCPUs, summing to 2.4 min.", "r²SCAN single point (9 atoms, 10×10×10 k-mesh, spin-polarised): 27 s on 16 vCPUs (AMD EPYC).", "r²SCAN relaxation (9 atoms, 8×8×8 k-mesh, spin-polarised, 5 steps): 77 s on 16 vCPUs (Intel Xeon).", "r²SCAN single point, 9 runs (spin-polarised): from 10 s (18 atoms, 72 k-points, light settings) to 82 s (18 atoms, 256 k-points) on 16 vCPUs, summing to 3.9 min.", "r²SCAN single point, 9 runs (spin-polarised, light settings): from 12 s (9 atoms, 5×5×5 k-mesh) to 25 s (18 atoms, 54 k-points) on 4 vCPUs, summing to 2.5 min.", "r²SCAN relaxation, 3 runs (spin-polarised): from 15 s (18 atoms, 96 k-points, 6 steps) to 37 s (9 atoms, 180 k-points, 8 steps) on 16 vCPUs (AMD EPYC), summing to 73 s.", "r²SCAN single point with band energies, 2 runs (9 atoms, 360 k-points, spin-polarised): 13 s (bands at 27 k-points) and 24 s (bands at 308 k-points) on 16 vCPUs (AMD EPYC).", "r²SCAN single point with band energies (9 atoms, 5×5×5 k-mesh, bands at 19 k-points, spin-polarised): 22 s on 4 vCPUs (Intel Xeon).", "r²SCAN+SOC single point with band energies (9 atoms, 5×5×5 k-mesh, bands at 19 k-points): 32 s on 16 vCPUs (Intel Xeon).", "Together these used 2.5 vCPU-hours."]}}